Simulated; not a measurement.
{"formula": "MgSeO3", "space_group": "Pnma", "property": "point defect", "of": {"defect": "F on O's site", "site": ["O", "8d", 0.1825, 0.0787, 0.3619]}, "method": {"name": "r²SCAN supercell at one k-point, searched from several starting structures in PBEsol, corrected for its size, and set against HSE06's band edges", "program": "VASP 6.6.1, with our DFT code for the band edges and the permittivity, and pydefect 0.10.1 for the correction"}, "notes": ["Charges from +1 to −1 were calculated, in a supercell of 80 atoms whose images lie 10.0 Å apart. There, at one mean-value k-point, away from Γ, VASP relaxed twelve defect structures with PBEsol, and then, with r²SCAN, the best at each charge that the defect held. A relaxation stops, often at its first step in the second functional, once it is predicted to gain under 4 meV more in the first or 8 meV in the second, and that gain is counted. One that runs out of steps may have up to 50 meV left. The size correction (after Kumagai and Oba) uses a static permittivity of 7.2 to 10.6 by axis. Of two sites it is on the one that is lowest at a charge of +1, by 0.51 eV in PBEsol. Its other charges were started only there, and on another site its levels may differ.", "The remaining notes are on the crystal's structure and ground state.", "A real form can lie above another if it is made at high pressure or temperature. DFT can also misrank two forms, as r²SCAN puts rutile above anatase, and hcp Co above bcc.", "The gap in r²SCAN is typically 20 to 30% too narrow, by our tests."], "caution": "Some of these results are doubtful; see the notes after them.", "structure": {"cell": {"a": 5.933, "b": 7.663, "c": 5.004}, "sites": [["Mg", "4a", 0, 0, 0], ["Se", "4c", 0.0224, 0.25, 0.4819], ["O", "4c", 0.0691, 0.25, 0.8208], ["O", "8d", 0.1825, 0.0787, 0.3619]], "relaxed_in": "r²SCAN", "starting_structure": "a calculated one from the Materials Project"}, "values": {"host_band_gap_eV": 5.61, "stable_charges": [1, 0, -1], "transition_levels": [{"charges": "+1/0", "above_valence_band_eV": 2.42, "below_conduction_band_eV": 3.2}, {"charges": "0/-1", "above_valence_band_eV": 3.65, "below_conduction_band_eV": 1.96}], "formation_energy_with_fermi_level_at_valence_band_top_eV": {"+1": -0.58, "0": 1.83, "-1": 5.48}, "formation_energy_with_fermi_level_in_mid_gap_eV": 1.83, "growth_for_these_energies": {"favours_the_defect": "most", "chemical_potentials_from_elements_at_0_K_eV": {"F": -3.48, "O": -1.27}, "in_equilibrium_with": ["elemental Se", "solid MgSe₂O₅ from the Materials Project", "solid Mg₂(SeO₃)F₂ (structure by analogy)"]}, "unpaired_electrons": {"+1": 0, "0": 1, "-1": 0}, "capture_of_a_carrier": {"charge_before": 1, "captures": "electron", "zero_phonon_line_eV": 3.2, "relaxation_energy_eV": 1.87, "mean_phonon_energy_meV": 35, "huang_rhys_factor": 54.0, "classical_barrier_to_nonradiative_capture_eV": 0.23, "emission_peak_if_radiative_eV": 1.33, "emission_width_at_300_K_eV": 0.78}}, "ground_state": {"method": "r²SCAN", "program": "our DFT code", "energy_above_hull_meV_per_atom": 37, "magnetic_order": "none"}, "notes_on_the_results": {"notes": ["Aligned by the mean electrostatic potential, HSE06's valence-band top lies 0.59 eV below r²SCAN's, and its conduction-band bottom 0.39 eV above r²SCAN's, whose gap is 4.63 eV with the supercell's settings. Unless it is said below, a deep level stays put while those edges move, so its depth changes by that edge's shift.", "At a charge of +1, it has 2 Mg at 2.04 to 2.06 Å and 1 Se at 2.47 Å, where O had 1 Se at 1.73 Å and 2 Mg at 2.09 to 2.19 Å. At a charge of 0, with one unpaired electron and 61% of the atoms' spin on one Se, it has 2 Mg at 1.96 to 2.03 Å, where O had 1 Se at 1.73 Å and 2 Mg at 2.09 to 2.19 Å (of which 1 Se is now 2.50 Å away), and lies 0.4 Å off the site. At a charge of −1, it has 2 Mg at 1.90 to 1.98 Å, where O had 1 Se at 1.73 Å and 2 Mg at 2.09 to 2.19 Å (of which 1 Se is now 2.72 Å away), and lies 0.6 Å off the site.", "At a charge of +1 the defect can capture an electron from the conduction-band bottom, which frees 3.20 eV. The atoms then move, by 4.0 amu^½ Å in mass-weighted distance, and give 1.87 eV to phonons, so the emission peaks at 1.33 eV. Of that relaxation, 0.25 eV is the correction for the cell's size, mostly for the ions' polarisation beyond it. The motion and its forces are only those within the cell. By the forces that set off that motion, the phonons' mean energy is 35 meV, and so the Huang–Rhys factor is 54. That makes the band 0.60 eV wide at half its height in the cold, and 0.78 eV at 300 K. The two states' parabolas cross 0.23 eV up, which is the classical barrier to capture without light. Any error in HSE06's gap passes into these energies. Stiff modes rule the phonons' mean energy, so the Huang–Rhys factor is a lower bound. The electron is taken from its band's edge, though by this method it first traps itself in this crystal, by 1.50 eV, which would lower the zero-phonon line by as much. In our tests in GaN, this method's emission peaks were 0.15 to 0.9 eV too low.", "F₂ and O₂ are taken as no richer than at 1000 K and 1 bar, and all else is at 0 K. With the Fermi level less than 0.58 eV above the valence-band top, or less than 0.13 eV below the conduction-band bottom, its energy is below zero, so it would form until it had pushed the Fermi level back.", "Only the nearest neighbours are listed, so longer bonds may be left out. HSE06 often makes so wide a gap too narrow, by a few tenths of an eV or, in the widest, by over 2 eV, so levels may lie further from one edge or both than is given, and one just inside the true gap may be missed. The edges' error also passes into the formation energies of charged states, and of those with a shallow or localised carrier.", "The remaining notes are on the crystal's structure and ground state.", "The crystal lies 37 meV per atom above another structure of this formula, one built by analogy with a form of NiSeO₃, in space group C2/c."], "on_the_method": {"known_error": "Twenty donors' levels were 0.15 eV from measured ones on average, but the seven deeper than 0.1 eV were 0.4 off and the worst 1.4; formation energies were 0.5 eV off for Schottky and Frenkel pairs, nearly all in halides, and a like calculation of neutral oxygen vacancies was 0.8 eV off."}}, "run_times": {"this_property": ["Our DFT code, r²SCAN single point (20 atoms, 54 k-points): 10 s on 4 vCPUs (AMD EPYC).", "Our DFT code, HSE06 single point with band energies (20 atoms, 24 k-points, bands at 2 k-points): 53 s on 16 vCPUs (AMD EPYC).", "Our DFT code, r²SCAN single point with band energies (20 atoms, 96 k-points, bands at 4 k-points): 14 s on 4 vCPUs (AMD EPYC).", "Our DFT code, r²SCAN DFPT Γ-point phonons, permittivity and Born charges with their ground state (20 atoms, 54 k-points, further k-points of its own for the field's response): 34 s on 16 vCPUs (AMD EPYC).", "pydefect, finite-size charge corrections, 12 runs: 2 to 3 s each on 4 vCPUs (AMD EPYC), summing to 25 s.", "Its runs, timed or not, include those on the perfect crystal, and any on an element, but not those behind its hull of competing phases."]}}